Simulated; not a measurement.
{"formula": "BaNiFeF7", "space_group": "Cc", "property": "band gap and magnetic moments under pressure", "method": {"name": "r²SCAN+U (U = 2.4 eV on Ni and 2.5 eV on Fe), from cells of slightly less and more volume with the shape and atoms relaxed, at 0 K", "program": "dft", "known_error": "In our tests of r²SCAN on nine mostly stiff crystals without moments, the gap's dE/d ln V was on average 1.0 eV from the measured one and its dE/dP 7 meV per GPa, though a soft crystal's error per GPa can be many times that, and those tests say nothing of a magnet's slopes."}, "notes": ["The remaining notes are on the crystal's structure and ground state.", "In our tests on five chlorides and bromides, the gap in r²SCAN with a U was up to 1.5 eV too narrow. We have tested no fluoride, whose gap may be several eV too narrow.", "r²SCAN+U can choose the wrong magnetic order, or give one to a crystal that really has none."], "structure": {"cell": {"a": 10.822, "b": 9.839, "c": 5.569, "beta": 117.77}, "sites": [["Ba", "4a", 0, 0.1808, 0], ["Ni", "4a", 0.1925, 0.3968, 0.6271], ["Fe", "4a", 0.3164, 0.1139, 0.8651], ["F", "4a", 0.0018, 0.3085, 0.507], ["F", "4a", 0.1271, 0.4415, 0.2412], ["F", "4a", 0.139, 0.0415, 0.7683], ["F", "4a", 0.2581, 0.2796, 0.9809], ["F", "4a", 0.2576, 0.2119, 0.5267], ["F", "4a", 0.3745, 0.0461, 0.2374], ["F", "4a", 0.3807, 0.4586, 0.7348]], "relaxed_in": "r²SCAN+U (U = 2.4 eV on Ni and 2.5 eV on Fe)", "starting_structure": "a calculated one from the Open Quantum Materials Database"}, "values": {"gap_slope_with_pressure_meV_per_GPa": -27.8, "gap_slope_with_log_volume_eV": 1.81, "least_direct_gap_slope_with_log_volume_eV": 1.81, "log_moment_slope_with_log_volume": 0.02, "hydrostatic_bulk_modulus_GPa": 65.3}, "ground_state": {"method": "r²SCAN+U", "program": "dft", "energy_above_hull_meV_per_atom": 12, "band_gap_eV": 2.63, "magnetic_order": "antiferromagnetic"}, "notes_on_the_results": {"notes": ["With 2% less and more volume (steps of 0.02 in ln V), and the shape and atoms relaxed, in the same magnetic order, the pressure changes by +1.39 and −1.22 GPa, which is a bulk modulus of 65.3 GPa. Each 1% of volume changes a by 0.27%, b by 0.30% and c by 0.42%, and the angles too.", "The r²SCAN+U gap changes by −36 meV when squeezed and by +37 meV when stretched, so dE/d ln V is 1.81 eV and dE/dP is −27.8 meV per GPa.", "The gap stays direct, so the least direct gap has nearly the same slope.", "The integral of the spin density's size, which is 0.68 μB per atom, changes by −0.04% when squeezed and by +0.04% when stretched, so d ln m/d ln V is 0.02."]}, "run_times": {"this_property": ["r²SCAN+U relaxation in a fixed cell, 7 runs (40 atoms, 84 k-points, spin-polarised): from 1.7 min (2 steps) to 3.5 min (5 steps) on 16 vCPUs (AMD EPYC), summing to 17 min.", "r²SCAN+U single point with band energies, 3 runs (40 atoms, 84 k-points, bands at 73 k-points, spin-polarised): 2.5 to 3.5 min each on 16 vCPUs (AMD EPYC), summing to 8.9 min.", "Together these used 7.0 vCPU-hours."]}}